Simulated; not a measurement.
{"formula": "ScTi2GaN", "space_group": "P4/mmm", "property": "optical response and colour of a metal", "method": {"name": "r²SCAN", "program": "dft", "known_error": "In our tests on 21 metals, its reflectance near 633 nm missed the measured one by 4 percentage points in the median, but by 19 to 28 in copper, TiN and AuAl₂, and in an earlier test by 38 in VN."}, "notes": ["The spectrum is that of independent particles, without local fields or spin–orbit coupling. The free electrons' damping isn't calculated, but taken as 0.1 eV. The transitions between bands are smeared by 0.1 eV, and their lifetimes, which would smooth peaks and dips, are left out.", "A reflectance is a flat surface's at normal incidence, and the colour is that of its mirror reflection in daylight. They and ε are means over polarisations. The film is free-standing and has that mean ε, and the sunlight is AM1.5G. The sphere is far smaller than the wavelength, and a value for a range is a mean over photon energy.", "These are the figures of the magnetic order that is given, and can change much with that order. The plasma energy and colour can be far off if the moments are false. Its magnetic order, with its orbitals, has less symmetry than the structure, and so adds to any difference between polarisations. Domains, or warmth, would average that part out.", "The lowest plasmon is taken as the first energy at which ε₁ rises through zero with an ε₂ under 2, or under 5 if that zero is sharp. The strongest peak of energy loss can lie far higher. Over 8 eV ε₁ often grazes zero, so the plasmon can be many eV wide, and another zero could have counted. Its energy hasn't been tested against measurement."], "caution": "The crystal's structure or ground state is in some doubt; see the notes after the results.", "structure": {"cell": {"a": 4.105, "c": 4.357}, "sites": [["Sc", "1a", 0, 0, 0], ["Ti", "2e", 0, 0.5, 0.5], ["Ga", "1c", 0.5, 0.5, 0], ["N", "1b", 0, 0, 0.5]], "relaxed_in": "r²SCAN", "starting_structure": "a calculated one from the Alexandria database"}, "values": {"unscreened_plasma_energy_of_free_electrons_eV": 3.02, "least_unscreened_plasma_energy_over_polarisations_eV": 2.89, "polarisation_of_plasmon_and_onset": "none, as they are those of the mean ε", "lowest_plasmon_eV": 15.3, "interband_onset_eV": null, "reflectance_percent": {"450 nm": 54, "550 nm": 52, "633 nm": 49, "650 nm": 49}, "permittivity_at_633_nm": {"ε1": 13, "ε2": 20}, "interband_ε2": {"0.5 eV": 30, "0.75 eV": 23, "1 eV": 21, "1.25 eV": 17, "1.5 eV": 13, "2 eV": 21, "3 eV": 17, "5 eV": 7.6}, "colour_CIELAB": {"L*": 77, "a*": -1, "b*": -3, "C*": 3}, "sunlight_absorbed_by_an_opaque_piece_percent": 50, "daylight_through_a_10_nm_film_percent": 19, "width_of_hyperbolic_range_eV": 0.0, "absorption_of_a_small_sphere_in_water_um2_per_um3": {"400 to 700 nm": 11, "700 to 1350 nm": 5.4}, "mean_interband_ε2_from_800_to_2500_nm": 20}, "ground_state": {"method": "r²SCAN", "program": "dft", "energy_above_hull_meV_per_atom": 103, "magnetic_order": "ferrimagnetic", "kind_of_order_is_decided_in_this_method": false}, "notes_on_the_results": {"notes": ["The free electrons' plasma energy is 3.02 eV (3.0 across c and 3.1 along c). The mean ε₁ first rises through zero at 0.72 eV, but with an ε₂ of 26 that is too damped to count as a plasmon. The lowest zero that is sharp, or has little loss, is the plasmon at 15.30 eV.", "Up to 8 eV, the mean ε₂ of the transitions between bands has local peaks of 24 at 2.3 eV and 9.6 at 5.7 eV. It is already over 1 at 0.3 eV, the lowest energy that is looked at, so no onset is given. A clear window, in which it stays under 1 just above the plasmon, is looked for only where the plasmon lies under 5 eV.", "At 633 nm, depending on the polarisation, it reflects 48% across c and 52% along c, a contrast of 4 points.", "Between 0.5 and 5 eV, a small sphere of it in water absorbs with its most prominent peak at 1.32 eV, where its cross-section for each volume is 6.0 μm² per μm³ and ε is 7.4 + 9.3i for the polarisation that absorbs most. By 5 eV that cross-section has risen further, to 55. The sphere's plasmon needs ε₁ near −3.5 and a small ε₂.", "From 4.60 eV to 5.72 eV, ε₁ is negative for one polarisation and positive for another, and that is the widest of several such stretches. But to count as hyperbolic it has to be larger in size than ε₂ in both, and no such range is 0.05 eV wide. Within that stretch it comes nearest at 5.19 eV, where ε is 2.1 + 7.9i across c and −2.1 + 7.2i along c.", "The remaining notes are on the crystal's structure and ground state.", "The magnetic order is undecided, since the lowest states are too close to rank with confidence. DFT often gives a metal weak moments that the real one lacks, so this one's may not be real.", "In its magnetic order, a distortion strains the crystal by up to 0.5%, which is averaged out in the structure that is given."]}, "run_times": {"this_property": ["r²SCAN single point with independent-particle optics (10 atoms, 576 k-points, 144-point k-mesh for the optics, 131 bands, k·p interpolation between the k-points, spin-polarised): 44 s on 16 vCPUs (AMD EPYC)."]}}